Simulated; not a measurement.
{"formula": "LaYMo2O8", "space_group": "I-4", "property": "effective masses", "method": {"name": "r²SCAN+U without spin–orbit coupling or phonons, as the bare bands' conductivity masses, averaged over each edge's carriers at 300 K", "program": "The DFT code and BoltzTraP2 26.3.1"}, "notes": ["A carrier's mass is the harmonic mean over directions.", "The distance to the next band is the least at one k-point, among the states within 0.1 eV of the edge.", "The masses are averaged over magnetic domains.", "The moments are held in their order, which a real crystal may have lost at 300 K. Another order, even of nearly the same energy, can halve or double a heavy mass.", "These masses can depend strongly on the U, and with the same U two codes differed by a quarter in one of our tests. Real carriers in such a crystal may hop as small polarons, which are left out.", "The remaining notes are on the crystal's structure and ground state.", "The gap in r²SCAN+U may be too narrow, but a U on Mo or W can also open a gap in a crystal that is really a metal.", "r²SCAN+U can choose the wrong magnetic order, or give one to a crystal that really has none.", "A U can give moments to a compound with one d electron that really has none, as it does the metal SrVO₃, and VO₂, whose ions really pair."], "caution": "Some of these results are doubtful; see the notes after them.", "structure": {"cell": {"a": 5.304, "c": 11.351}, "sites": [["La", "2a", 0, 0, 0], ["Y", "2c", 0, 0.5, 0.25], ["Mo", "2b", 0, 0, 0.5], ["Mo", "2d", 0, 0.5, 0.75], ["O", "8g", 0.1529, 0.2577, 0.4166], ["O", "8g", 0.1742, 0.7509, 0.8281]], "relaxed_in": "r²SCAN+U (U = 2.7 eV on Mo)", "starting_structure": "a calculated one from the Alexandria database"}, "values": {"electron_mass_mₑ": 7.0, "electron_masses_by_direction_mₑ": {"in the ab plane": 6.3, "along c": 9.3}, "electron_density_of_states_mass_mₑ": 5.5, "effective_density_of_conduction_states_at_300_K_per_cm3": 3.3e+20, "distance_to_the_next_conduction_band_of_its_spin_eV": 0.11, "hole_mass_mₑ": 4.7, "hole_masses_by_direction_mₑ": {"in the ab plane": 6.2, "along c": 3.2}, "hole_density_of_states_mass_mₑ": 4.7, "effective_density_of_valence_states_at_300_K_per_cm3": 2.5e+20, "distance_to_the_next_valence_band_of_its_spin_eV": 0.33}, "ground_state": {"method": "r²SCAN+U", "program": "dft", "energy_above_hull_meV_per_atom": 35, "magnetic_order": "antiferromagnetic"}, "notes_on_the_results": {"notes": ["The magnetic cell is twice as large as the crystal's primitive cell. That folds the bands, so the next band can be the same one, brought from another wavevector."], "on_the_method": {"known_error": "We have no test on magnets or on bands as narrow as its electrons' and holes', whose masses depend strongly on the functional and the U, and whose real carriers often hop as small polarons."}}, "run_times": {"this_property": ["r²SCAN+U single point with band energies, 4 runs (24 atoms, 128 k-points, spin-polarised): from 57 s (bands at 86 k-points) to 2.7 min (bands at 298 k-points) on 16 vCPUs (AMD EPYC), summing to 8.5 min.", "BoltzTraP2, band interpolation and Boltzmann transport (24 atoms, 8 bands, 344 irreducible k-points): 4 s on 4 vCPUs (AMD EPYC).", "Together these used 2.3 vCPU-hours."]}}